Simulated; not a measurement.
{"step": "SiCl4* → SiCl3* + Cl*", "covered_by": "(Cp)*, 3 in the cell, or 1.9 a nm²", "abbreviations": {"Cp": "cyclopentadienyl, C5H5"}, "face": "NiSi(111)", "about": "Part of a network of reactions for the thermal atomic layer deposition of NiSi on itself. The slab was cut from the crystal at rev-vdW-DF2's lattice (a = 5.156, b = 3.364, c = 5.600 Å), and is 8.2 Å thick, with its lowest 57% of atoms held and Ni and Si outermost. In rev-vdW-DF2 it had the lowest surface energy, by only 1 to 3%, of 39 endings of 9 low-index faces that aren't polar, each in its smallest cell, at chemical potentials midway between those of the film's equilibria with its two neighbouring solids. In rev-vdW-DF2's tests of this slab with Cl, CO and an adatom, a finer k-mesh than the energies' moved an energy of adsorption by up to 0.01 eV (0.8%), a wider cell (where the site was the same) by 0.009 eV (0.7%), and more held layers by 0.03 eV (2.3%), where the percentages are of those energies' mean size.", "method": "Plane-wave PAW DFT in our DFT code. rev-vdW-DF2 made the structures and vibrations, from starts that learned potentials proposed, and r²SCAN+rVV10, optB88-vdW and RPBE are single points on those structures. optB88-vdW is close kin to rev-vdW-DF2, so their agreement shows little. RPBE has no dispersion, so it binds large fragments too weakly, to the slab and to each other. A star marks what is adsorbed. Energies are electronic, with no zero-point energy unless they say so. PET-MAD ran with D3 dispersion. The slab is Ni56Si64, with its lowest 68 atoms held, in a cell of 1.54 nm² by 27.5 Å, with a dipole correction. Its k-mesh is 2×2 shifted for structures and 3×3 shifted for energies, which are extrapolated from a Gaussian smearing of 0.2 eV. Each energy had a search for lower electronic states. rev-vdW-DF2's also tested for a magnet, and the other methods have spin only where it found one. In a bond or a structure the slab's atoms are marked (s) and the layer's (l), and z is from the slab's highest atom under the layer alone. Atoms count as bonded within 1.22 times the sum of their covalent radii plus 0.1 Å, and hollows of different stacking aren't told apart. Wavenumbers are with the slab held still, so by the reduced mass the stretch of a bond to one of its atoms is too low, by up to about half where that atom is much the lighter. The layer is held still too, so the stretch of a heavy atom's bond to one of its light atoms can be several times too low. The layer's copies are spectators, and whatever the equation names is added to them. Every structure has that same count, which stay whole on the slab but are arranged anew, and its energy is taken against the layer alone, as its own search arranged it, which needn't be the lowest way. What is added can squeeze the spectators into the rest of a small cell, which can cost more than on a wide face at this coverage. Only a metal atom that is added, bare or in a complex, may bond to spectators, and not if one of its ligands is their like. Any other bond to one counts as another species, and so as another step. Whether such a layer would form, or last at a process's temperature, isn't tested here. Each reactant and product is at its lowest found, in a cell of its own with the whole layer. But SiCl4* was sought by landing the free molecule, so a lower form may lie behind a barrier. A path may pass through such a form, and the values still count from the given one.", "the_layer_alone_in_rev-vdW-DF2": {"copies_by_their_bonds": {"C to 1 Si (×3)": 3}}, "search": "The learned potential PET-MAD began 18 scans and 40 guesses with the bonds half made, tried tops in 64 further arrangements of the spectators, and refined the lowest. DFT tried 2 of its lowest paths, and a lower one may exist. Moves between sites, of the spectators too, are taken to be faster than the step.", "known_errors": ["Against 15 barriers of small molecules on Ru, Rh, Ir and NiAl, derived from measurements (three are those of functionals that match molecular beams, one of them RPBE), the mean absolute error was 0.41 eV (46% of the mean size) in rev-vdW-DF2, 0.50 (55%) in r²SCAN+rVV10, 0.35 (39%) in optB88-vdW and 0.16 (18%) in RPBE. On average rev-vdW-DF2 put the 7 from the gas 0.56 eV (77%) too low, the 5 splittings on the surface 0.29 eV (31%) too low and the 3 recombinations 0.28 eV (22%) too high. In rev-vdW-DF2, 29 differences between them of over 0.2 eV (0.87 on average) were 58% off, and 86% had the right sign. So rev-vdW-DF2 missed our pass mark (0.2 eV and 25%, with differences under 50% off and 85% right in sign). RPBE met it. Trends between faces are barely tested. No measured case had a halogen, a precursor or a large ligand, or was on Mo or a silicide.", "That check is of clean faces. Among spectators only two values were checked, water's binding among O on Ru and CO's barrier to burning among O on Rh (with 0.44 of a layer, against the measured 0.5), and the mean absolute error was 0.18 eV (20% of the mean size) in rev-vdW-DF2, 0.33 (37%) in r²SCAN+rVV10, 0.18 (21%) in optB88-vdW and 0.27 (30%) in RPBE. These are too few for a pass.", "A lower arrangement may exist. A fragment that is no step's reactant has seldom had such a start.", "Of 161 random states and tops on covered faces, a search twice as long from another seed found one lower by over 0.1 eV for 29 (18%), by 1.12 eV at most, and only a higher one for 25. It found one for 1 of the 2 that had none.", "In 14 random cases with no spin in the narrower cells, VASP's r²SCAN+rVV10 gave the saddles' heights over their two ends within 0.008 eV of this program's on average (1.0% of their mean size), and 0.04 eV at worst."], "outcome": "The top is a saddle that was converged on DFT's forces, with a negative curvature along its mode. DFT relaxations from its two sides gave the structures before and after it. Those could stop at 0.05 eV/Å, so either may be a shelf and no true minimum. The saddle's mode hardly changes the reacting Si–Cl distance, so it's mainly another motion, such as a turn, a slide or an approach to the slab.", "top_above_the_reactants_eV": {"covered": {"rev-vdW-DF2": 0.42, "r²SCAN+rVV10": 0.49, "optB88-vdW": 0.49, "RPBE": 0.84, "range": "0.42 eV, 75% of their mean size (0.07 eV without RPBE)"}, "clean": {"rev-vdW-DF2": 0.52, "r²SCAN+rVV10": 0.6, "optB88-vdW": 0.55, "RPBE": 0.81}}, "top_above_the_free_molecule_eV": {"covered": {"rev-vdW-DF2": -0.08, "r²SCAN+rVV10": -0.01, "optB88-vdW": -0.22, "RPBE": 1.06, "range": "1.28 eV, 374% of their mean size (0.21 eV without RPBE)", "signs": "differ, but only by RPBE's"}, "clean": {"rev-vdW-DF2": 0.11, "r²SCAN+rVV10": 0.17, "optB88-vdW": 0.03, "RPBE": 1.05}}, "rise_of_the_top_from_the_clean_face_eV": {"rev-vdW-DF2": -0.19, "r²SCAN+rVV10": -0.18, "optB88-vdW": -0.25, "RPBE": 0.02, "range": "0.27 eV, 169% of their mean size (0.07 eV without RPBE)", "signs": "too near zero to tell"}, "rates": {"about": "By transition-state theory, at kT/h over the highest in free energy of the top and the two sides, with no tunnelling, diffusion or count of equivalent paths. Where two fragments meet, a constant is per site, and is to be multiplied by both coverages. The adsorbate's atoms vibrate harmonically on a rigid slab, with imaginary modes and those under 50 cm⁻¹ raised to that, which understates the entropy of what is loosely bound. They leave out the layer's own vibrations and the entropy of its arrangements. The products apart have no energy here, so no rise to them is counted.", "°C": [200, 300, 400], "forward": {"rev-vdW-DF2_zero_point_change_to_the_top_eV": -0.03, "rev-vdW-DF2_prefactor_over_the_top_at_300_°C_per_s": "2.0e+12", "log10_rate_constant_per_s": {"rev-vdW-DF2": [8.1, 8.9, 9.4], "r²SCAN+rVV10": [7.4, 8.2, 8.9], "optB88-vdW": [7.4, 8.2, 8.9], "RPBE": [3.5, 5.1, 6.2], "range": [4.6, 3.8, 3.2], "range_without_RPBE": [0.7, 0.7, 0.5]}}, "from_the_gas": {"about": "Of an ideal gas that is trapped at every collision, and then either leaves or takes this step, on 15 sites a nm². It assumes a free way to where the path begins, which may be a ready hole in the layer, so the real chance may be orders of magnitude lower.", "collisions_per_site_and_s_at_10_Pa": [6200.0, 5600.0, 5200.0], "log10_chance_per_collision_if_the_way_in_is_free": {"rev-vdW-DF2": [-2.9, -2.9, -2.8], "r²SCAN+rVV10": [-3.6, -3.5, -3.3], "optB88-vdW": [-1.4, -1.6, -1.8], "RPBE": [-15.1, -12.9, -11.3], "range": [13.7, 11.3, 9.5], "range_without_RPBE": [2.2, 1.9, 1.5]}}}, "in_rev-vdW-DF2": {"apart": {"SiCl4*": "it lies clear of the slab", "Cl*": "Cl to 1 Si"}, "along_the_path": {"before": {"eV_against_the_top_on_the_structures_mesh": -0.42, "parting_Si2–Cl3_Å": 2.04, "bonded": "it lies clear of the slab"}, "top": {"eV_against_the_top_on_the_structures_mesh": 0.0, "parting_Si2–Cl3_Å": 2.1, "bonded": "no bond to the slab"}, "after": {"eV_against_the_top_on_the_structures_mesh": -1.24, "parting_Si2–Cl3_Å": 3.26, "bonded": "Si to 1 Si; Cl to 1 Si"}}, "at_the_top": {"bonds_to_the_slab_Å": "none, and the nearest contact is 3.01 Å", "own_bonds_Å": {"Cl1–Si2": 2.1, "Si2–Cl3": 2.1, "Si2–Cl4": 2.08, "Si2–Cl5": 2.1}, "bader_charge_e": -0.35, "bader_charges_e": {"Cl1": -0.73, "Si2": 2.58, "Cl3": -0.73, "Cl4": -0.74, "Cl5": -0.73}, "work_function_eV": {"the_layer_alone": 3.72, "with_it": 4.45}, "wavenumbers_cm-1": "96i 33 38 39 50 81 113 135 140 210 222 324 441 518 523", "to_the_nearest_spectators_Å": ["Cl3–H(l) 2.62", "Cl5–H(l) 2.63", "Cl5–H(l) 2.67"], "structure_Å": "Cl1 0.00 0.00 5.20; Si2 0.00 -0.25 3.11; Cl3 -0.41 1.76 2.66; Cl4 -1.63 -1.53 2.92; Cl5 1.83 -1.26 3.00; H(l) -0.97 4.31 2.50; H(l) 3.55 0.59 2.28; H(l) 3.32 -3.27 2.08"}}, "notes": ["Some of the clean face's values are from a cell of another width.", "In RPBE the reactant lies above the free molecule at this structure, so barriers and rates from that state mean little there."], "run_times": ["a search for a fragment's layers with the learned potential PET-MAD (200 atoms): 3,803 s on 16 vCPUs (AMD EPYC).", "anneals by molecular dynamics, and relaxations with a learned potential, and not DFT (150 atoms): 98 s on one shared H100.", "relaxations with a learned potential, and not DFT (150 atoms): 2 s on one shared H100.", "rev-vdW-DF2 relaxation of a slab in our DFT code, 4 runs (150 atoms): 101 to 175 s each on 16 vCPUs (AMD EPYC).", "rev-vdW-DF2 single point on a slab in our DFT code, with a search for lower electronic states, 3 runs (150 to 155 atoms): 179 to 735 s each on 16 vCPUs (AMD EPYC, Intel Xeon).", "a search for a fragment's poses with the learned potential PET-MAD (125 atoms): 670 s on 16 vCPUs (AMD EPYC).", "a search for a step's saddles with the learned potential PET-MAD, 2 runs (125 to 155 atoms): 1,532 to 2,905 s each on 16 vCPUs (Intel Xeon).", "a search for a fragment's poses among spectators with the learned potential PET-MAD (155 atoms): 1,516 s on 16 vCPUs (Intel Xeon).", "rev-vdW-DF2 search for a saddle and its ends in our DFT code, with the learned potential PET-MAD choosing the steps (155 atoms): 1,484 s on 16 vCPUs (AMD EPYC).", "r²SCAN+rVV10 single point on a slab in our DFT code, with a search for lower electronic states, 2 runs (150 to 155 atoms): 307 to 710 s each on 16 vCPUs (AMD EPYC, Intel Xeon).", "optB88-vdW single point on a slab in our DFT code, with a search for lower electronic states, 2 runs (150 to 155 atoms): 88 to 115 s each on 16 vCPUs (AMD EPYC).", "RPBE single point on a slab in our DFT code, with a search for lower electronic states, 2 runs (150 to 155 atoms): 64 to 81 s each on 16 vCPUs (AMD EPYC).", "rev-vdW-DF2 force constants of an adsorbate by finite differences in our DFT code (155 atoms): 952 s on 16 vCPUs (AMD EPYC)."]}